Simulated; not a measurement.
{"material": "amorphous Si₅₂B₃₀Ca₁₀La₈ oxide", "nominal_atomic_percent": {"B": 11.07, "Ca": 3.69, "La": 2.95, "O": 63.1, "Si": 19.19}, "how_its_cells_were_made": "The learned potential PET-MAD-S 1.6 cooled 6 melts of about 99 atoms (starting temperature 4000 to 4400 K) at 110 to 120 K/ps, with its pressure corrected to DFT's, to 45% of their starting temperature, and then to 300 K in a few ps. VASP, in r²SCAN+rVV10 without spin, then relaxed each glass's atoms and volume at 0 K. Springs kept the hot anions from pairing. So fast a quench leaves more disorder than a real glass has, and the composition may really crystallise or unmix.", "cell": "Number 4 of 6. One cell's values scatter about the glass's.", "atoms_in_the_cell": {"B": 11, "Ca": 4, "La": 3, "O": 63, "Si": 19}, "structure": {"method": "A learned potential's quench, last relaxed in r²SCAN+rVV10 by our DFT code.", "cubic_cell_side_angstrom": 11.191, "positions_angstrom": {"B": [[7.3, 6.56, 5.63], [10.59, 7.42, 2.3], [9.0, 10.12, 4.22], [9.38, 6.84, 0.37], [6.77, 2.86, 8.05], [4.15, 8.93, 0.33], [10.93, 11.09, 5.83], [0.21, 0.68, 0.83], [6.25, 0.81, 9.08], [4.64, 6.88, 0.95], [2.75, 9.3, 5.37]], "Ca": [[0.87, 5.03, 3.88], [1.92, 8.35, 2.42], [9.31, 9.99, 0.62], [9.45, 1.89, 9.96]], "La": [[7.21, 7.44, 2.39], [10.73, 7.95, 5.51], [10.05, 1.9, 3.58]], "O": [[1.64, 9.01, 4.67], [1.52, 1.16, 1.06], [1.07, 3.46, 6.72], [2.8, 8.86, 11.11], [0.18, 10.26, 6.83], [7.88, 9.2, 8.16], [5.09, 5.6, 8.64], [6.0, 1.34, 4.9], [3.38, 2.19, 2.78], [6.27, 7.43, 5.03], [4.96, 7.89, 11.19], [8.14, 0.03, 4.01], [8.37, 7.33, 6.37], [3.34, 4.76, 3.01], [8.82, 8.86, 3.96], [4.84, 7.18, 2.23], [5.87, 10.85, 8.49], [0.89, 7.46, 9.88], [9.68, 6.52, 1.73], [4.77, 3.55, 4.77], [7.55, 6.6, 8.8], [10.92, 0.4, 10.81], [10.57, 0.52, 1.94], [0.06, 5.28, 8.47], [3.94, 5.76, 0.5], [5.8, 2.86, 7.08], [1.65, 1.02, 7.74], [4.04, 6.63, 6.44], [10.38, 2.14, 8.08], [10.23, 10.52, 4.8], [11.05, 7.04, 3.55], [2.58, 5.14, 7.97], [3.97, 8.76, 4.98], [0.82, 2.9, 2.94], [9.98, 4.11, 4.54], [2.77, 10.12, 6.49], [8.03, 0.5, 10.98], [10.0, 7.59, 8.35], [7.95, 5.92, 4.46], [7.53, 3.37, 5.19], [7.24, 1.64, 8.51], [7.32, 2.88, 0.47], [0.02, 1.23, 5.76], [7.23, 4.01, 8.6], [4.43, 9.94, 1.21], [6.03, 0.83, 1.6], [2.3, 3.71, 0.9], [5.65, 10.34, 3.57], [0.86, 6.02, 6.05], [10.98, 8.57, 1.73], [3.27, 7.55, 8.8], [1.65, 6.2, 1.84], [9.99, 6.04, 10.6], [7.11, 9.61, 1.56], [6.86, 10.37, 6.03], [7.03, 5.5, 1.12], [8.62, 7.89, 0.14], [5.66, 1.25, 10.23], [5.62, 3.56, 2.31], [1.77, 9.73, 8.88], [6.72, 5.61, 6.53], [8.2, 3.77, 2.76], [5.47, 8.57, 7.25]], "Si": [[2.2, 8.37, 9.67], [6.03, 2.84, 5.48], [2.79, 5.16, 1.47], [1.99, 2.45, 1.91], [6.77, 1.34, 0.26], [8.44, 4.4, 4.28], [4.95, 7.84, 5.87], [8.41, 7.67, 7.98], [5.82, 10.44, 1.94], [6.62, 5.46, 8.14], [4.31, 3.46, 3.22], [3.75, 6.23, 7.99], [10.84, 6.57, 9.36], [6.6, 11.09, 4.62], [1.66, 10.61, 7.56], [6.51, 9.77, 7.49], [0.47, 2.04, 7.21], [7.01, 4.01, 1.61], [1.13, 5.0, 7.27]]}}, "density": {"method": "The volume that VASP's r²SCAN+rVV10 gave after the learned potential's quench.", "known_error": "It was 4% from the measured density (root mean square) in 45 oxide glasses and dense films.", "g_per_cm3": 2.65}, "thermal_conductivity": {"method": "Calculated by the harmonic theory of Allen and Feldman, in r²SCAN+rVV10 without spin, by our plane-wave PAW DFT code. That relaxed the cell's atoms again at its volume, to 0.003 eV/Å, and found its force constants by perturbation theory, at 500 eV and Γ. They were interpolated to 4×4×4 wavevectors, with the long-ranged forces of the Born charges. A mode's diffusivity sums its couplings to the others by the heat flux, and we gave that sum's delta function a Gaussian's standard deviation of 1.5 meV, which is four spacings of the lower half of the modes. The modes have Bose–Einstein statistics, and the structure is frozen at every temperature. Anharmonicity, the long free paths of sound waves, any electrons' heat and a film's interfaces are left out.", "known_error": "It usually reads low, and it failed its check on films. For about 55 bulk oxide glasses at room temperature, it gave a median 0.8 of the measured value, and 0.65 to 1.1 for eight in ten. About a quarter of those were measured as diffusivities, which we multiplied by our own heat capacities. For 19 oxide and nitride films the median was 0.8 too, but that range was 0.5 to 1.6, and it predicted the changes between one laboratory's films no better than assuming none. In–Zn and In–Ga–Zn oxides read 0.45 to 0.75, and no oxide of Hf or Zr could be checked. Other temperatures are nearly unchecked, and the cold values can be much lower still, as Si₃N₄'s was at 100 K.", "at_300_k_w_per_m_k": 0.629, "along_x_y_and_z_at_300_k_w_per_m_k": [0.623, 0.738, 0.526], "by_temperature_w_per_m_k": {"100 K": 0.339, "150 K": 0.451, "200 K": 0.529, "250 K": 0.586, "300 K": 0.629, "400 K": 0.691, "500 K": 0.731, "600 K": 0.758}}, "dielectric_response": {"method": "Perturbation theory in r²SCAN+rVV10 by our DFT code, on a shifted 2×2×2 mesh, with the ions' part from the harmonic modes at Γ. One soft mode can dominate that part in a cell.", "known_error": "These weren't themselves checked against measurements. In 356 oxide cells both constants were a median 2% above those of a method in VASP, whose static constant erred by about 25% against measured oxides. That one was 1.6 to 1.8 times too high for five of nine films with much La or Zr, and only 0.4 to 0.6 of the four highest measured constants, those of Nb₂O₅, SrTa₂O₆, LaLuO₃ and a bismuth borate.", "electronic_dielectric_constant": 2.4, "static_dielectric_constant": 5.45, "mean_born_charges_e": {"B": 2.12, "Ca": 2.31, "La": 3.72, "O": -1.66, "Si": 3.2}}, "run_times": ["r²SCAN+rVV10 relaxation, perturbation theory with a field and Allen–Feldman sums in our DFT code (100 atoms): 455 s on 16 vCPUs (AMD EPYC)."]}